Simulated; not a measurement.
{"formula": "Ag2CuSbS4", "space_group": "I-42m", "property": "Seebeck coefficient against doping and temperature", "of": {"carriers": "electrons"}, "method": {"name": "Boltzmann equation at a constant relaxation time, on r²SCAN's bands with spin–orbit coupling", "program": "The DFT code and BoltzTraP2 26.3.1", "known_error": "In our tests on six undoped semimetals at 300 K, it had the wrong sign in four, and missed the measured coefficients by 9 to 177 μV/K. In later tests with the DFT code on ScAs and WSi₂, whose bands overlap by over 1 eV, it had the right signs, and missed their small coefficients by up to 7 μV/K. In our tests on 18 doped crystals with gaps under 1 eV in r²SCAN, it missed 76 measured coefficients by 24 μV/K in the median, and nine in ten by under 100."}, "notes": ["BoltzTraP2 interpolated the bands from 149 k-points that symmetry leaves distinct, and misses further points near the edges by about 2 meV.", "The undoped values hang on the gap, and the coefficient above all on the assumption that electrons and holes have the same relaxation time.", "Each mass is that of one parabolic band with as many electrons and the same conductivity or Seebeck coefficient. Those are of the electrons alone, and count the undoped crystal's own among them.", "The values without an axis are for grains of all orientations side by side.", "While one sign of carrier conducts, the coefficient depends on how the relaxation time changes with energy, and not on its length. The second set of values has scattering in proportion to the density of states, which in doped crystals missed measurements by more, nearly always falling short, and sometimes had the wrong sign.", "Doping only moves the Fermi level in the static crystal's bands, which is crude at 10²¹ per cm³. Phonon drag and polarons are left out, and whether the crystal can be so doped or so heated isn't calculated.", "The remaining notes are on the crystal's structure and ground state.", "r²SCAN puts Cu's and Ag's filled d levels too high, so such a compound's gap is typically 0.6 to 1.1 eV too narrow, and can close."], "caution": "Some of these results are doubtful; see the notes after them.", "values": {"net_doping_per_cm3": [1e+18, 1e+19, 1e+20, 1e+21], "seebeck_coefficient_microvolt_per_K": {"300 K": [-81, -75, -73, null], "600 K": [-65, -109, -129, null], "900 K": [-63, -79, -148, null]}, "seebeck_coefficient_with_scattering_by_density_of_states_microvolt_per_K": {"300 K": [-29, 8, 33, null], "600 K": [-19, -3, 50, null], "900 K": [-9, -5, 29, null]}, "seebeck_coefficient_by_axis_microvolt_per_K": {"a": {"300 K": [-83, -71, -73, null], "600 K": [-75, -113, -132, null], "900 K": [-85, -100, -158, null]}, "c": {"300 K": [-73, -90, -73, null], "600 K": [-28, -95, -119, null], "900 K": [9, -12, -111, null]}}, "conductivity_over_relaxation_time_1e18_per_ohm_m_s": {"300 K": [0.56, 1.7, 7.8, null], "600 K": [1.7, 2.0, 6.9, null], "900 K": [3.9, 4.1, 6.7, null]}, "conductivity_over_relaxation_time_by_axis_1e18_per_ohm_m_s": {"a": {"300 K": [0.7, 2.1, 8.9, null], "600 K": [2.0, 2.4, 8.1, null], "900 K": [4.5, 4.7, 7.9, null]}, "c": {"300 K": [0.27, 1.0, 5.5, null], "600 K": [1.1, 1.3, 4.6, null], "900 K": [2.8, 2.8, 4.2, null]}}, "undoped_seebeck_coefficient_microvolt_per_K": {"300 K": -59, "600 K": -59, "900 K": -61}, "undoped_seebeck_coefficient_with_scattering_by_density_of_states_microvolt_per_K": {"300 K": -43, "600 K": -21, "900 K": -10}, "undoped_seebeck_coefficient_by_axis_microvolt_per_K": {"a": {"300 K": -67, "600 K": -70, "900 K": -83}, "c": {"300 K": -22, "600 K": -19, "900 K": 12}}, "undoped_conductivity_over_relaxation_time_1e18_per_ohm_m_s": {"300 K": 0.47, "600 K": 1.6, "900 K": 3.9}, "undoped_conductivity_over_relaxation_time_by_axis_1e18_per_ohm_m_s": {"a": {"300 K": 0.59, "600 K": 1.9, "900 K": 4.5}, "c": {"300 K": 0.23, "600 K": 1.1, "900 K": 2.8}}, "undoped_carriers_of_each_sign_per_cm3": {"300 K": 1.3e+18, "600 K": 1e+19, "900 K": 4.2e+19}, "fermi_level_above_the_conduction_band_bottom_eV": {"300 K": [0.07, 0.17, 0.32, null], "600 K": [0.12, 0.15, 0.29, null], "900 K": [0.15, 0.16, 0.24, null]}, "conductivity_mass_in_electron_masses": {"300 K": [0.095, 0.16, 0.36, null], "600 K": [0.21, 0.24, 0.41, null], "900 K": [0.4, 0.41, 0.5, null]}, "seebeck_mass_in_electron_masses": {"300 K": [0.067, 0.12, 0.54, null], "600 K": [0.19, 0.22, 0.54, null], "900 K": [0.45, 0.47, 0.62, null]}, "highest_power_factor_over_relaxation_time_1e10_W_per_m_K2_s": {"300 K": 4.5, "600 K": 14, "900 K": 26}, "doping_at_that_power_factor_per_cm3": {"300 K": 2e+20, "600 K": 3e+20, "900 K": 6e+20}, "seebeck_coefficient_at_that_power_factor_microvolt_per_K": {"300 K": -62, "600 K": -94, "900 K": -107}, "with_a_coefficient_of_at_least_100_microvolt_per_K": {"highest_power_factor_over_relaxation_time_1e10_W_per_m_K2_s": {"600 K": 14}, "doping_at_that_power_factor_per_cm3": {"600 K": 3e+20}, "seebeck_coefficient_at_that_power_factor_microvolt_per_K": {"600 K": -100}}, "gap_of_these_bands_eV": 0.01}, "structure": {"cell": {"a": 5.452, "c": 12.05}, "sites": [["Ag", "4d", 0, 0.5, 0.25], ["Cu", "2a", 0, 0, 0], ["Sb", "2b", 0, 0, 0.5], ["S", "8i", 0.2422, 0.2422, 0.1125]], "relaxed_in": "r²SCAN", "starting_structure": "a calculated one from the Alexandria database"}, "ground_state": {"method": "r²SCAN", "program": "dft", "energy_above_hull_meV_per_atom": 33, "magnetic_order": "none"}, "notes_on_the_results": {"notes": ["The undoped crystal's own electrons and holes change the coefficient by 10 μV/K or more up to 10¹⁸ per cm³ at 300 K, up to 10¹⁹ at 600 K and up to 10²⁰ at 900 K, and the second set's often at heavier doping and lower temperature too. Those values hang on the gap, and on giving electrons and holes the same relaxation time. r²SCAN usually makes a gap too narrow. HSE06 gives these bands a gap of 0.68 eV.", "The bands have a gap of 0.01 eV, against a gap or overlap of under 0.05 eV without spin–orbit coupling. A narrow gap or an overlap can change much with the method, and these results with it.", "Within 0.3 eV of their bottom, the conduction bands have minima at Γ (one valley) and at the zone-boundary point k = (0.5, 0.5, 0) (2 valleys, 0.26 eV higher). Here k is in the reciprocal axes of the conventional cell. Valleys with a barrier of under 15 meV between them count as one.", "If the real crystal has a gap, even HSE06 may leave it too narrow or closed, since the structure was relaxed without one, which can move the bonds that set it.", "A null Seebeck coefficient at one doping is where the Fermi level would lie over 0.5 eV beyond the gap, which wasn't calculated.", "The highest power factor is sought among the dopings of 10¹⁷ to 10²¹ per cm³ that give the coefficient the carriers' own sign, and leave the Fermi level within 0.5 eV of the gap. At 300 and 600 K its coefficient is under 100 μV/K in size, so the carriers' own conduction of heat would leave a poor thermoelectric."]}, "run_times": {"this_property": ["r²SCAN+SOC single point with band energies, 4 runs (8 atoms, 288 k-points): from 17 s (bands at 7 k-points) to 26 s (bands at 48 k-points) on 16 vCPUs (AMD EPYC), summing to 89 s.", "BoltzTraP2, band interpolation and Boltzmann transport (8 atoms, 12 bands, 149 irreducible k-points): 8 s on 4 vCPUs (Intel Xeon).", "BoltzTraP2, band interpolation and search for valleys (8 atoms, 12 bands, 149 irreducible k-points): 9 s on 4 vCPUs (Intel Xeon).", "Together these used 25 vCPU-minutes."]}}